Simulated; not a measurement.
{"formula": "K3BeCl5", "space_group": "I4/mcm", "property": "spin–orbit splittings at the band edges", "method": {"name": "r²SCAN with spin–orbit coupling", "program": "dft", "known_error": "In our tests on 11 semiconductors with no atom heavier than tellurium, r²SCAN's split-off energies were typically 5% under the measured ones (in Carrier and Wei, arXiv:cond-mat/0403409), while its gaps are usually too narrow, and its spin splittings have had only one test against measurement (Sakano et al., arXiv:1205.3005)."}, "notes": ["The bands, and so the gap, were made self-consistent with spin–orbit coupling, with no atom moved.", "The crystal has an inversion, which with time reversal keeps every level twofold, so no band's spins are split.", "Coordinates of k are in the reciprocal axes of the conventional cell.", "The remaining notes are on the crystal's structure and ground state.", "The gap of a halide in r²SCAN+rVV10 is typically 25 to 35% too narrow, by our tests."], "values": {"r²SCAN_gap_without_the_coupling_eV": 6.06, "r²SCAN_gap_with_the_coupling_eV": 6.06, "valence_top_at": "zone-boundary point k = (0, 0, 1)", "conduction_bottom_at": "Γ", "valence_spin_splitting_meV": 0, "valence_spin_splitting_coefficient_α_eV_Å": 0, "conduction_spin_splitting_meV": 0, "conduction_spin_splitting_coefficient_α_eV_Å": 0}, "structure": {"cell": {"a": 8.349, "c": 12.99}, "sites": [["K", "4a", 0, 0, 0.25], ["K", "8h", 0.1644, 0.6644, 0], ["Be", "4b", 0, 0.5, 0.25], ["Cl", "4c", 0, 0, 0], ["Cl", "16l", 0.1376, 0.6376, 0.3429]], "relaxed_in": "r²SCAN+rVV10", "starting_structure": "a calculated one from the Alexandria database"}, "ground_state": {"method": "r²SCAN+rVV10", "program": "dft", "energy_above_hull_meV_per_atom": 0, "magnetic_order": "none"}, "notes_on_the_results": {"notes": ["Without the coupling, neither edge is a threefold level that lies clear of the other bands, so no split-off energy is given."]}, "run_times": {"this_property": ["r²SCAN single point, 2 runs (18 atoms): 7 s (3×3×3 k-mesh) and 11 s (5×5×5 k-mesh) on 4 vCPUs (AMD EPYC).", "r²SCAN single point with band energies (18 atoms, 3×3×3 k-mesh, bands at 37 k-points): 14 s on 16 vCPUs (Intel Xeon).", "r²SCAN single point with band energies, 2 runs (18 atoms, 3×3×3 k-mesh): 8 s (bands at 6 k-points) and 12 s (bands at 22 k-points) on 4 vCPUs (AMD EPYC).", "r²SCAN+SOC single point with band energies (18 atoms, 3×3×3 k-mesh, with a search for the band edges over many further k-points): 7 s on 16 vCPUs (AMD EPYC).", "Together these used 8.1 vCPU-minutes."]}}